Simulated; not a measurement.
{"formula": "ZnAs", "space_group": "Pbca", "property": "Seebeck coefficient against doping and temperature", "of": {"carriers": "holes"}, "method": {"name": "Boltzmann equation at a constant relaxation time, on HSE06's bands with spin–orbit coupling, as our own script fitted them to its levels and r²SCAN's", "program": "The DFT code and BoltzTraP2 26.3.1", "known_error": "In our tests on 16 doped crystals with gaps under 1 eV in r²SCAN, it missed 66 measured coefficients by 20 μV/K in the median, and nine in ten by under 70."}, "notes": ["BoltzTraP2 interpolated the bands from 496 k-points that symmetry leaves distinct, and misses further points near the edges by about 3 meV.", "Each mass is that of one parabolic band with as many holes and the same conductivity or Seebeck coefficient. Those are of the holes alone, and count the undoped crystal's own among them.", "The values without an axis are for grains of all orientations side by side.", "While one sign of carrier conducts, the coefficient depends on how the relaxation time changes with energy, and not on its length. The second set of values has scattering in proportion to the density of states, which in doped crystals missed measurements by more, nearly always falling short, and sometimes had the wrong sign.", "The highest power factor is sought among the dopings of 10¹⁷ to 10²¹ per cm³ that give the coefficient the carriers' own sign, and leave the Fermi level within 0.5 eV of the gap.", "Doping only moves the Fermi level in the static crystal's bands, which is crude at 10²¹ per cm³. Phonon drag and polarons are left out, and whether the crystal can be so doped or so heated isn't calculated."], "caution": "Some of these results are doubtful; see the notes after them.", "values": {"net_doping_per_cm3": [1e+18, 1e+19, 1e+20, 1e+21], "seebeck_coefficient_microvolt_per_K": {"300 K": [412, 221, 74, null], "600 K": [504, 309, 135, null], "900 K": [456, 363, 180, 67]}, "seebeck_coefficient_with_scattering_by_density_of_states_microvolt_per_K": {"300 K": [364, 176, 43, null], "600 K": [451, 257, 89, null], "900 K": [447, 306, 125, -5]}, "seebeck_coefficient_by_axis_microvolt_per_K": {"a": {"300 K": [409, 218, 77, null], "600 K": [507, 312, 140, null], "900 K": [439, 368, 186, 63]}, "b": {"300 K": [428, 235, 81, null], "600 K": [519, 323, 146, null], "900 K": [408, 379, 195, 92]}, "c": {"300 K": [410, 218, 70, null], "600 K": [497, 302, 127, null], "900 K": [488, 354, 170, 53]}}, "conductivity_over_relaxation_time_1e18_per_ohm_m_s": {"300 K": [0.089, 0.88, 8.0, null], "600 K": [0.083, 0.82, 7.7, null], "900 K": [0.087, 0.77, 7.2, 51]}, "conductivity_over_relaxation_time_by_axis_1e18_per_ohm_m_s": {"a": {"300 K": [0.08, 0.78, 7.2, null], "600 K": [0.074, 0.73, 7.0, null], "900 K": [0.081, 0.7, 6.8, 51]}, "b": {"300 K": [0.045, 0.46, 4.8, null], "600 K": [0.047, 0.47, 4.8, null], "900 K": [0.056, 0.47, 4.7, 42]}, "c": {"300 K": [0.14, 1.4, 12, null], "600 K": [0.13, 1.3, 11, null], "900 K": [0.12, 1.1, 10, 62]}}, "undoped_seebeck_coefficient_microvolt_per_K": {"600 K": -208, "900 K": -149}, "undoped_seebeck_coefficient_with_scattering_by_density_of_states_microvolt_per_K": {"600 K": 64, "900 K": 65}, "undoped_seebeck_coefficient_by_axis_microvolt_per_K": {"a": {"600 K": -304, "900 K": -218}, "b": {"600 K": -452, "900 K": -316}, "c": {"600 K": 55, "900 K": 47}}, "undoped_conductivity_over_relaxation_time_1e18_per_ohm_m_s": {"600 K": 0.0014, "900 K": 0.046}, "undoped_conductivity_over_relaxation_time_by_axis_1e18_per_ohm_m_s": {"a": {"600 K": 0.0015, "900 K": 0.048}, "b": {"600 K": 0.0012, "900 K": 0.039}, "c": {"600 K": 0.0016, "900 K": 0.051}}, "undoped_carriers_of_each_sign_per_cm3": {"600 K": 6900000000000000.0, "900 K": 2.5e+17}, "fermi_level_below_the_valence_band_top_eV": {"300 K": [-0.06, 0.01, 0.13, null], "600 K": [-0.18, -0.05, 0.11, null], "900 K": [-0.31, -0.13, 0.08, 0.49]}, "conductivity_mass_in_electron_masses": {"300 K": [0.32, 0.32, 0.35, null], "600 K": [0.34, 0.34, 0.37, null], "900 K": [0.37, 0.37, 0.39, 0.55]}, "seebeck_mass_in_electron_masses": {"300 K": [0.53, 0.53, 0.55, null], "600 K": [0.55, 0.55, 0.56, null], "900 K": [0.56, 0.57, 0.58, 0.76]}, "highest_power_factor_over_relaxation_time_1e10_W_per_m_K2_s": {"300 K": 5.0, "600 K": 14, "900 K": 25}, "doping_at_that_power_factor_per_cm3": {"300 K": 3e+19, "600 K": 1e+20, "900 K": 2e+20}, "seebeck_coefficient_at_that_power_factor_microvolt_per_K": {"300 K": 137, "600 K": 135, "900 K": 137}, "gap_of_these_bands_eV": 0.9}, "structure": {"cell": {"a": 5.676, "b": 7.24, "c": 7.563}, "sites": [["Zn", "8c", 0.0361, 0.1149, 0.1333], ["As", "8c", 0.1367, 0.5738, 0.8991]], "relaxed_in": "r²SCAN", "starting_structure": "a measured one from the Crystallography Open Database"}, "ground_state": {"method": "r²SCAN", "program": "dft", "energy_above_hull_meV_per_atom": 23, "magnetic_order": "none"}, "notes_on_the_results": {"notes": ["The bands are r²SCAN's, corrected by a fit to HSE06's own levels at 38 k-points. Near the edges the fit misses a point that is left out of it by about 8 meV, on average.", "The bands have a gap of 0.90 eV, against a gap of 0.62 eV in r²SCAN with spin–orbit coupling. HSE06 was made self-consistent on a thin k-mesh, which can widen a narrow gap by about 0.05 eV.", "Within 0.3 eV of their top, the valence bands have maxima at a point near k = (0.44, 0, 0) (2 valleys). Here k is in the reciprocal axes of the conventional cell. Valleys with a barrier of under 15 meV between them count as one.", "The undoped crystal's own electrons and holes change the coefficient by 10 μV/K or more up to 10¹⁸ per cm³ at 900 K, and the second set's often at heavier doping and lower temperature too. Those values hang on the gap, and on giving electrons and holes the same relaxation time.", "The undoped values hang on the gap, and the coefficient above all on the assumption that electrons and holes have the same relaxation time. At 600 and 900 K the two sets disagree even in its sign, so the bands alone don't settle it. At 600 K they hold only for a perfect crystal, since a real one's defects can outnumber so few carriers. At 300 K the gap is too wide for the sums to give them.", "A null Seebeck coefficient at one doping is where the Fermi level would lie over 0.5 eV beyond the gap, which wasn't calculated.", "The remaining notes are on the crystal's structure and ground state.", "At its size, the gap in r²SCAN is typically 20 to 40% too narrow, by our tests, and can be under half the real one."]}, "run_times": {"this_property": ["r²SCAN+SOC single point with band energies, 12 runs (16 atoms, 72 k-points): from 20 s (bands at 8 k-points) to 59 s (bands at 64 k-points) on 16 vCPUs (AMD EPYC), summing to 8.4 min.", "Gaussian-process model of a hybrid's correction to the bands, 3 runs: 1 to 2 s each on 4 vCPUs (AMD EPYC), summing to 5 s.", "HSE06+SOC single point with band energies, 5 runs (16 atoms, 3×3×3 k-mesh, bands at 6 k-points, light settings): 84 to 98 s each on 32 vCPUs (AMD EPYC), summing to 7.6 min.", "BoltzTraP2, band interpolation and Boltzmann transport (16 atoms, 9 bands, 496 irreducible k-points): 11 s on 4 vCPUs (AMD EPYC).", "BoltzTraP2, band interpolation and search for valleys (16 atoms, 9 bands, 496 irreducible k-points): 10 s on 4 vCPUs (AMD EPYC).", "Together these used 6.3 vCPU-hours."]}}